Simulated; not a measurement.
{"material": "amorphous Sb₃₉Ge₅Se₅₆", "nominal_atomic_percent": {"Ge": 5.0, "Sb": 39.0, "Se": 56.0}, "how_its_cells_were_made": "A learned potential (a NEP) cooled 6 melts of about 100 atoms (starting temperature 1200 K) at 0.7 K/ps, under 0.3 GPa, and another, PET-MAD, annealed them. VASP, in r²SCAN+rVV10 without spin, then relaxed each glass's atoms and volume at 0 K. The melts were cooled under a load, which was chosen to bring six trial glasses near their measured densities. So fast a quench leaves more disorder than a real glass has, and the composition may really crystallise or unmix.", "cell": "Number 2 of 5. One cell's values scatter about the glass's.", "atoms_in_the_cell": {"Ge": 5, "Sb": 38, "Se": 55}, "structure": {"method": "A learned potential's quench, last relaxed in r²SCAN+rVV10 by our DFT code.", "cubic_cell_side_angstrom": 14.486, "positions_angstrom": {"Ge": [[14.01, 1.64, 0.65], [4.58, 5.18, 8.39], [6.86, 9.52, 12.72], [13.6, 7.9, 13.02], [10.6, 12.15, 2.29]], "Sb": [[10.98, 14.35, 11.87], [0.17, 8.2, 4.61], [9.3, 12.02, 10.96], [8.94, 1.23, 1.03], [6.45, 13.61, 6.0], [1.53, 4.31, 12.79], [4.08, 12.5, 8.62], [6.08, 4.87, 4.62], [7.45, 6.62, 1.23], [4.3, 0.11, 2.37], [1.63, 8.99, 13.05], [2.24, 5.01, 5.49], [9.96, 4.78, 3.14], [6.27, 10.68, 6.29], [0.35, 13.79, 12.26], [11.26, 11.44, 5.9], [8.95, 5.33, 7.94], [4.72, 9.59, 9.14], [9.29, 9.13, 8.55], [0.06, 11.08, 7.7], [1.54, 12.04, 4.03], [11.63, 7.88, 1.79], [13.63, 5.77, 10.02], [1.29, 9.0, 9.32], [14.14, 4.84, 2.56], [6.98, 11.61, 1.8], [4.25, 1.95, 6.84], [4.53, 3.75, 0.12], [7.48, 2.35, 12.25], [8.02, 14.11, 9.37], [11.94, 0.28, 7.82], [12.93, 11.54, 14.35], [6.82, 6.36, 10.9], [12.75, 0.67, 3.71], [3.27, 10.4, 2.3], [12.94, 3.73, 6.65], [7.03, 14.15, 3.25], [2.19, 0.61, 10.38]], "Se": [[0.7, 6.81, 6.76], [4.3, 13.66, 10.93], [12.94, 9.38, 6.4], [12.99, 13.2, 10.5], [12.72, 5.72, 12.45], [6.66, 0.8, 14.24], [5.18, 5.98, 2.39], [13.76, 1.66, 12.77], [5.66, 10.19, 3.57], [11.03, 2.05, 5.99], [1.38, 10.79, 11.24], [13.81, 1.99, 8.41], [14.24, 13.99, 1.65], [9.1, 10.46, 2.88], [8.65, 9.62, 6.03], [11.72, 9.37, 13.39], [7.08, 7.15, 8.28], [4.28, 2.92, 4.36], [1.75, 13.65, 8.23], [10.68, 5.62, 0.79], [8.54, 8.03, 11.96], [4.49, 6.45, 6.07], [8.9, 4.78, 10.53], [12.7, 11.0, 2.44], [7.91, 3.41, 2.29], [6.21, 3.34, 7.76], [13.37, 8.35, 10.06], [12.47, 6.77, 4.15], [10.01, 1.32, 9.87], [0.95, 10.59, 0.42], [2.11, 10.56, 6.1], [1.68, 5.84, 10.6], [10.25, 12.84, 0.1], [8.89, 13.64, 6.95], [1.79, 6.26, 3.14], [10.36, 13.98, 3.77], [6.72, 4.6, 13.39], [1.32, 3.04, 1.29], [12.0, 2.4, 1.69], [14.01, 7.33, 0.95], [10.84, 7.06, 7.75], [3.49, 2.59, 12.41], [3.23, 5.9, 13.96], [6.07, 8.81, 0.38], [2.57, 3.59, 8.04], [7.29, 11.85, 12.7], [11.13, 11.23, 8.5], [3.33, 13.79, 4.65], [13.32, 13.22, 5.91], [9.81, 2.5, 13.34], [0.1, 3.1, 4.76], [4.78, 8.93, 11.64], [6.88, 11.06, 9.02], [4.02, 12.42, 0.88], [8.58, 6.94, 3.66]]}}, "density": {"method": "The volume that VASP's r²SCAN+rVV10 gave after the learned potential's quench.", "known_error": "It was about 4% under the measured density in 32 chalcogenide glasses and films.", "g_per_cm3": 5.1}, "thermal_conductivity": {"method": "Calculated by the harmonic theory of Allen and Feldman, in r²SCAN+rVV10 without spin, by our plane-wave PAW DFT code. That relaxed the cell's atoms again at its volume, to 0.003 eV/Å, and found its force constants by perturbation theory, at 300 eV and Γ. They were interpolated to 4×4×4 wavevectors, with the long-ranged forces of the Born charges. A mode's diffusivity sums its couplings to the others by the heat flux, and we gave that sum's delta function a Gaussian's standard deviation of 0.35 meV, which is four spacings of the lower half of the modes. The modes have Bose–Einstein statistics, and the structure is frozen at every temperature. Anharmonicity, the long free paths of sound waves, any electrons' heat and a film's interfaces are left out.", "known_error": "It usually reads low, and it failed its check on changes. For about 35 chalcogenide glasses and films at room temperature, it gave a median of about 0.75 of the measured value, and 0.6 to 1.15 for eight in ten. Most bulk selenides read about 0.7, as did Ge₂Sb₂Te₅, the best-measured film, while one laboratory's films and two Te-rich glasses mostly read high. It followed the changes among bulk Ge–Ga–Se glasses, but among like tellurides it did worse than assuming none. Other temperatures are unchecked, and many such glasses soften or crystallise below 600 K.", "at_300_k_w_per_m_k": 0.163, "along_x_y_and_z_at_300_k_w_per_m_k": [0.165, 0.156, 0.169], "by_temperature_w_per_m_k": {"100 K": 0.146, "150 K": 0.156, "200 K": 0.16, "250 K": 0.162, "300 K": 0.163, "400 K": 0.165, "500 K": 0.165, "600 K": 0.166}}, "dielectric_response": {"method": "Perturbation theory in r²SCAN+rVV10 by our DFT code, on one shifted k-point, with the ions' part from the harmonic modes at Γ. One soft mode can dominate that part in a cell.", "known_error": "These weren't checked against measurements, and defect levels in a quenched cell's gap can inflate them. In 99 chalcogenide cells the electronic constant was a median 6% above that of a method in VASP, and the static one 9%. In this cell, the program warned that the k-points may be too few for this response.", "electronic_dielectric_constant": 10.9, "static_dielectric_constant": 52.2, "mean_born_charges_e": {"Ge": 2.64, "Sb": 2.75, "Se": -2.14}}, "notes_on_the_results": {"remarks": ["One melt gave no relaxation. The relaxation stalled."]}, "run_times": ["r²SCAN+rVV10 relaxation, perturbation theory with a field and Allen–Feldman sums in our DFT code (98 atoms): 1,335 s on 16 vCPUs (AMD EPYC)."]}